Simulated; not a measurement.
{"material": "amorphous Si₅₆Al₃₆Mg₈ oxide", "family": "silicate glasses and oxynitrides", "design": {"base": "Si", "second": "Al", "second_percent": 36, "third": "Mg", "third_percent": 8, "fourth": null, "fourth_percent": 0, "nitrogen": 0}, "nominal_atomic_percent": {"Al": 13.14, "Mg": 2.92, "O": 63.5, "Si": 20.44}, "method": "One cell of this glass, which learned potentials quenched from the melt and DFT then relaxed. One cell's values scatter about the glass's. Springs kept the hot anions from pairing. So fast a quench leaves more disorder than a real glass has, and the composition may really crystallise or unmix. VASP then calculated the cells in r²SCAN+rVV10 at one k-point, without spin. A cell counts as relaxed if no force is over 0.15 eV/Å. A learned potential proposes how the ions follow a strain or a field, and directions in which it slides are pinned. That can leave one cell's modulus a fifth too high. The moduli are Voigt's averages, an upper bound. Neighbours are counted within 1.32 times the cation's usual distance to its three nearest anions, and their means are over the cations. The mean bond length averages each kind of bond's median. The formation energy is from the elements' crystals and molecules, whose runs had their own cutoff and k-meshes, with no correction. The electrons' responses are plain r²SCAN's. The spectrum is of independent electrons on a finer mesh, with the empty bands raised by HSE06's shift. Tauc's line is fitted where α is 30,000 to 200,000 per cm, and no gap is given where it ends well below the cells' lowest transitions. The index is at 633 nm, from ε∞ in a finite field, with that spectrum's dispersion.", "check_against_measurements": {"summary": "Against measurements on dense films and bulk glasses of oxides and oxynitrides, this method's mean error, and its root-mean-square error in a change, were: density 1% low and 5% (45 cases); Young's modulus 18% low and 21% (29 cases); index 1% high and 3% (34 cases); dielectric constant κ 3% low and 37% (76 cases); Tauc gap 13% low and 23% (31 cases, and 1 with no value). Over amorphous materials of all sorts, they were 1% high and 2% for 50 bond lengths, and 1% high and 13% for 53 coordination numbers. No formation energy or thermal conductivity was compared.", "properties": {"density": {"bar": "met", "least_change_taken_as_resolved": "12%"}, "Young's modulus": {"bar": "missed, with an error in a change of 21% (23% among films), against a bar of 11% and 64% for predicting no change", "least_change_taken_as_resolved": "26%"}, "refractive index": {"bar": "missed, with an error in a change of 4.1% among films, against a bar of 3.5% and 19% for predicting no change", "least_change_taken_as_resolved": "7%"}, "dielectric constant κ": {"bar": "missed, with an error in a change of 37% (45% among films), against a bar of 15% and 90% for predicting no change", "least_change_taken_as_resolved": "57%"}, "Tauc gap": {"bar": "missed, with an error in a change of 23%, against a bar of 9% and 39% for predicting no change", "least_change_taken_as_resolved": "26%"}, "mean bond length": {"bar": "missed, with an error in a change of 2.7% among films, against a bar of 2% and 22% for predicting no change", "least_change_taken_as_resolved": "4%"}, "mean coordination number": {"bar": "missed, with an error in a change of 13% (15% among films), against a bar of 10% and 69% for predicting no change", "least_change_taken_as_resolved": "17%"}}}, "atoms_in_the_cell": {"Al": 12, "Mg": 3, "O": 61, "Si": 20}, "density_g_per_cm3": 2.596, "youngs_modulus_gpa": 81.782, "mean_coordination": 4.143, "mean_bond_length_angstrom": 1.728, "formation_energy_ev_per_atom": -2.986, "static_dielectric_constant": 5.846, "refractive_index": 1.554, "tauc_gap_ev": 6.307, "bulk_modulus_gpa": 57.269, "shear_modulus_gpa": 32.402, "electronic_dielectric_constant": 2.386, "hse06_gap_between_levels_at_gamma_ev": 5.762, "failures": [], "structure_from_the_learned_potential": {"cubic_cell_side_angstrom": 10.751, "positions_angstrom": {"Al": [[1.602, 3.281, 9.203], [8.625, 8.844, 2.64], [1.383, 2.74, 2.234], [4.906, 0.367, 6.479], [0.504, 10.273, 2.61], [3.204, 7.732, 10.435], [3.525, 9.306, 2.333], [0.525, 5.087, 2.935], [6.632, 1.654, 10.614], [2.732, 10.638, 8.016], [5.65, 7.879, 1.854], [9.117, 4.07, 5.722]], "Mg": [[8.236, 0.295, 5.27], [3.734, 5.274, 8.723], [9.693, 3.093, 0.328]], "O": [[3.632, 6.055, 10.621], [1.612, 9.949, 6.895], [4.088, 0.173, 2.431], [0.296, 1.785, 3.235], [10.245, 8.888, 1.979], [8.235, 7.161, 6.571], [4.281, 8.556, 0.865], [2.226, 0.167, 9.634], [8.622, 1.46, 8.051], [10.185, 4.688, 6.936], [8.654, 2.408, 2.474], [4.07, 5.469, 4.303], [1.58, 7.937, 0.175], [7.106, 8.7, 1.903], [3.25, 3.361, 9.792], [5.698, 4.755, 10.226], [6.328, 2.973, 7.566], [10.438, 10.68, 9.269], [10.118, 4.579, 9.756], [5.686, 6.181, 1.689], [0.509, 2.245, 10.141], [0.467, 0.359, 1.057], [9.061, 2.301, 5.108], [8.104, 5.813, 10.73], [1.999, 4.038, 3.396], [6.325, 6.846, 4.64], [8.777, 7.643, 3.911], [7.566, 4.985, 8.408], [5.132, 5.284, 7.326], [6.144, 8.125, 7.869], [4.274, 9.793, 7.516], [1.378, 2.477, 7.699], [4.199, 7.626, 5.99], [6.398, 1.277, 3.293], [7.613, 0.684, 0.896], [10.281, 6.718, 0.872], [7.728, 3.142, 10.439], [7.472, 4.569, 5.858], [6.317, 0.877, 9.107], [1.52, 1.34, 5.453], [2.981, 3.576, 5.789], [8.416, 9.51, 8.134], [10.019, 4.277, 4.065], [4.518, 0.294, 4.86], [3.604, 7.61, 8.661], [4.221, 2.667, 3.716], [10.124, 6.733, 8.851], [1.556, 4.996, 8.563], [4.07, 4.108, 1.456], [8.559, 10.605, 3.291], [3.557, 1.334, 7.188], [7.369, 9.136, 5.656], [6.638, 0.681, 6.53], [0.384, 10.056, 4.35], [2.549, 2.061, 1.231], [1.833, 9.099, 2.361], [1.076, 6.681, 2.753], [4.471, 8.043, 3.349], [9.973, 0.02, 6.492], [0.198, 3.92, 1.642], [5.101, 1.97, 0.502]], "Si": [[7.565, 8.51, 7.224], [3.766, 2.797, 0.511], [4.558, 8.156, 7.487], [0.746, 10.672, 5.755], [10.715, 5.284, 8.308], [9.75, 2.648, 3.666], [4.707, 6.95, 4.591], [7.74, 1.0, 2.434], [4.776, 1.119, 3.516], [3.413, 3.975, 4.256], [9.648, 6.125, 10.323], [2.357, 2.26, 6.477], [7.708, 7.56, 5.051], [9.435, 0.037, 8.054], [7.28, 4.648, 9.948], [7.002, 1.559, 7.857], [6.543, 4.561, 7.189], [0.799, 0.616, 10.275], [0.727, 7.771, 1.566], [4.789, 5.329, 0.719]]}}, "structure_relaxed_by_dft": {"cubic_cell_side_angstrom": 10.735, "positions_angstrom": {"Al": [[1.578, 3.292, 9.192], [8.616, 8.831, 2.64], [1.372, 2.721, 2.228], [4.905, 0.38, 6.478], [0.497, 10.258, 2.617], [3.198, 7.732, 10.409], [3.524, 9.304, 2.319], [0.523, 5.079, 2.926], [6.621, 1.635, 10.591], [2.74, 10.615, 8.018], [5.642, 7.881, 1.837], [9.092, 4.061, 5.705]], "Mg": [[8.226, 0.298, 5.26], [3.704, 5.278, 8.701], [9.665, 3.07, 0.332]], "O": [[3.617, 6.055, 10.602], [1.619, 9.927, 6.9], [4.092, 0.182, 2.423], [0.295, 1.766, 3.24], [10.23, 8.872, 1.974], [8.23, 7.135, 6.563], [4.28, 8.559, 0.848], [2.238, 0.167, 9.639], [8.618, 1.461, 8.059], [10.154, 4.69, 6.917], [8.647, 2.399, 2.455], [4.054, 5.472, 4.286], [1.578, 7.938, 0.174], [7.094, 8.707, 1.911], [3.227, 3.362, 9.777], [5.686, 4.747, 10.214], [6.31, 2.964, 7.567], [10.434, 10.651, 9.267], [10.119, 4.568, 9.74], [5.673, 6.185, 1.684], [0.506, 2.239, 10.132], [0.454, 0.365, 1.071], [9.038, 2.293, 5.099], [8.099, 5.795, 10.714], [1.988, 4.021, 3.388], [6.315, 6.837, 4.627], [8.772, 7.616, 3.896], [7.545, 4.981, 8.387], [5.106, 5.277, 7.309], [6.139, 8.102, 7.859], [4.281, 9.785, 7.506], [1.361, 2.481, 7.693], [4.192, 7.63, 5.973], [6.399, 1.279, 3.29], [7.609, 0.67, 0.884], [10.281, 6.693, 0.885], [7.715, 3.125, 10.413], [7.442, 4.546, 5.836], [6.304, 0.853, 9.087], [1.522, 1.332, 5.448], [2.97, 3.575, 5.781], [8.411, 9.488, 8.131], [9.998, 4.274, 4.059], [4.515, 0.3, 4.859], [3.598, 7.6, 8.644], [4.232, 2.677, 3.713], [10.104, 6.739, 8.845], [1.555, 5.004, 8.532], [4.056, 4.105, 1.455], [8.56, 10.588, 3.288], [3.55, 1.336, 7.187], [7.365, 9.118, 5.647], [6.641, 0.682, 6.514], [0.38, 10.029, 4.353], [2.546, 2.047, 1.232], [1.833, 9.093, 2.361], [1.101, 6.668, 2.756], [4.464, 8.042, 3.329], [9.961, 0.025, 6.491], [0.18, 3.899, 1.645], [5.099, 1.977, 0.495]], "Si": [[7.563, 8.488, 7.218], [3.755, 2.792, 0.507], [4.555, 8.148, 7.472], [0.748, 10.646, 5.758], [10.695, 5.294, 8.281], [9.735, 2.642, 3.657], [4.698, 6.951, 4.574], [7.734, 0.991, 2.425], [4.776, 1.127, 3.515], [3.402, 3.974, 4.249], [9.644, 6.113, 10.315], [2.349, 2.26, 6.478], [7.702, 7.54, 5.042], [9.429, 0.034, 8.055], [7.267, 4.636, 9.928], [6.999, 1.555, 7.849], [6.518, 4.55, 7.172], [0.805, 0.613, 10.274], [0.739, 7.765, 1.574], [4.775, 5.327, 0.717]]}}, "run_times": ["melt and quench on the learned potential PET-MAD-S 1.6 (with VASP's single points, to correct its pressure), 6 runs (96 to 104 atoms): 3,668 to 3,880 s each on 4 vCPUs (Intel Xeon).", "r²SCAN+rVV10 relaxation in VASP, 6 runs (96 to 104 atoms): 260 to 604 s each on 16 vCPUs (AMD EPYC).", "r²SCAN response to a field in VASP, 4 runs (96 to 104 atoms): 1,061 to 1,315 s each on 16 vCPUs (AMD EPYC, Intel Xeon).", "r²SCAN+rVV10 force constants in VASP, 4 runs (96 to 104 atoms): 426 to 529 s each on 16 vCPUs (AMD EPYC, Intel Xeon).", "r²SCAN+rVV10 elastic constants in VASP, 6 runs (96 to 104 atoms): 527 to 1,003 s each on 16 vCPUs (AMD EPYC, Intel Xeon).", "HSE06 levels in VASP, 4 runs (96 to 104 atoms): 167 to 301 s each on 16 vCPUs (AMD EPYC, Intel Xeon).", "r²SCAN optical spectrum in VASP, 4 runs (96 to 104 atoms): 293 to 701 s each on 16 vCPUs (AMD EPYC, Intel Xeon)."]}